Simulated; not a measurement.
{"formula": "SrPt3In3", "space_group": "Pmmn", "property": "orbital make-up of the electronic states", "method": {"name": "r²SCAN, with Löwdin's projections of the states", "program": "our DFT code", "known_error": "In our tests on 61 crystals, our DFT code and VASP agreed within 0.05 eV on a centre and 1 point on a share nine times in ten, but another choice of orbitals often changes a share by 10 to 60% of itself, and typically moves a centre by 0.1 eV, or by 0.3 for an early metal's d and 0.7 for a metal's p."}, "notes": ["Our DFT code projects the states on free atoms' orbitals, made orthogonal by Löwdin's method, and our own script averages over energy, so counts and shares are approximate.", "A shell's centre is the mean energy of the middle 80% of its filled states, over all its element's atoms, and its marks are the means around their 10% and 90% points. Its count includes its share of the bonds, so a formally empty shell has one too.", "Energies are from the Fermi level, and states are counted down to −12 eV, or −17 for In 5s and In 5p. A shell may have gaps between its marks, so its centre is a mean and needn't be a level. Weight in a distant band can pull a mark far out, and the centre too.", "Densities of states are of both spins, and are converged to about 5%, except beside narrow peaks and in dips. Those at the Fermi level are averaged over about 0.1 eV, so beside a steep edge they take in its tail.", "The rest of the states lies in shells that aren't named, such as most elements' outer s, or in no orbital, as between the atoms. Most metals' empty p shells aren't projected on, so their neighbours' counts and shares take in part of that weight.", "The empty d shell of Sr is projected on for the shares, and not for the counts.", "The d shell of Sr is wide enough to take in part of the neighbours' states, so its weight at the Fermi level can be too high.", "These states are calculated without spin–orbit coupling, which would split In 5p and Pt 5d."], "structure": {"origin_choice": 2, "cell": {"a": 4.412, "b": 7.776, "c": 8.857}, "sites": [["Sr", "2a", 0.25, 0.25, 0.2217], ["Pt", "2b", 0.25, 0.75, 0.4629], ["Pt", "4e", 0.25, 0.0345, 0.9172], ["In", "2b", 0.25, 0.75, 0.1316], ["In", "4e", 0.25, 0.0538, 0.6166]], "relaxed_in": "r²SCAN", "starting_structure": "a calculated one from the Open Quantum Materials Database"}, "values": {"filled_shells": {"Pt 5d": {"electrons_per_atom": 9.1, "centre_eV": -3.13, "lower_mark_eV": -4.7, "upper_mark_eV": -1.5}, "In 5s": {"electrons_per_atom": 1.2, "centre_eV": -5.93, "lower_mark_eV": -8.6, "upper_mark_eV": -1.5}, "In 5p": {"electrons_per_atom": 2.1, "centre_eV": -3.45, "lower_mark_eV": -7.1, "upper_mark_eV": -0.5}}, "states_at_the_fermi_level_per_eV_per_atom": 0.46, "mean_states_per_eV_per_atom_in_ranges_from_the_fermi_level": {"−1.5 to 0 eV": 0.45, "−0.3 to 0 eV": 0.4, "0 to 0.3 eV": 0.44, "0 to 1.5 eV": 0.37}, "shares_at_the_fermi_level_percent": {"In 5p": 42, "Pt 5d": 28, "Sr 4d": 10, "In 5s": 9, "the rest": 11}, "states_at_the_fermi_level_per_eV_per_atom_of_its_element": {"Sr 4d": 0.32, "Pt 5d": 0.3, "In 5s": 0.092, "In 5p": 0.45}}, "ground_state": {"method": "r²SCAN", "program": "our DFT code", "energy_above_hull_meV_per_atom": 12, "magnetic_order": "none"}, "notes_on_the_results": {"notes": ["Within 1.5 eV of the Fermi level the density of states, per eV and atom and averaged over about 0.1 eV, is highest (0.74) at the lower end of that range. Within 1.5 eV of the Fermi level it is lowest (0.34) at +0.90 eV."]}, "run_times": {"this_property": ["Our DFT code, r²SCAN single point with density of states, 2 runs (14 atoms, 160 k-points, 1,080-point k-mesh for the density of states): 51 to 52 s each on 16 vCPUs (AMD EPYC).", "Of these, the runs added for the analysis of the shells (methods run: r²SCAN) used 14 vCPU-minutes.", "Of these, the runs added for the analysis of the Fermi level (methods run: r²SCAN) used 14 vCPU-minutes.", "A calculation may also rest on runs that weren't added for it."]}}